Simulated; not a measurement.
{"series": "Core levels of the products of the adsorption of AlMe2Cl on bare oxides", "what_changes": "the oxide", "about": "These values are gathered from the members' own records, and the series may have further members that aren't given here. A pair of members is compared in the methods that have both. The methods disagree on it if two put it in opposite orders, each by more than any stated margin, and it's otherwise too close to tell if one is within that margin. Signs are counted likewise. A percentage is null where the mean size is within the margin. Agreement between methods doesn't show that they're right.", "quantities": [{"quantity": "Al 2p3/2 binding energy from the clean face's vacuum level, in eV", "methods_and_checks": ["Plane-wave PAW DFT in VASP 6.6.1, as the difference of total energies with and without a core hole, corrected on a surface for the hole's periodic images. Each functional takes the same structure, which r²SCAN+rVV10 in our DFT code relaxed, mostly from a learned potential's proposal. Each element's binding energies are tied to one measured line, so the functionals' agreement on their size shows little, and it's their changes between members that test them. The runs have a frozen core, and on our test molecules r²SCAN's 2p shifts of Al, Si, P and S were on average 6 to 7% larger than all-electron PySCF's, by up to 0.6 eV, and some metals' were off by as large a share or more. A small shift whose initial- and final-state parts nearly cancel can be off by a larger one. A member with unlike atoms of an element gives the sort that its note names. Unless the quantity names an element, that atom can be of another element from one member to the next, as the one that binds comes first. Outside metals each face has its own zero, its vacuum level, so a change of binding energy between faces includes that of their potentials, and spectra wouldn't show it as it stands. Members can differ in their site and coverage, and their own records have the known errors."], "members": [{"member": "bare Cu₂O(111)", "note": "2p3/2 of Al in CH3AlCl, bonded to C and Cl, and to 2 O of the surface; its sort is unchecked against measurements", "r²SCAN": 79.39, "HSE06": 79.41, "PBEsol": 79.24}, {"member": "bare β-Ga₂O₃(010)", "note": "2p3/2 of Al in CH3AlCl, bonded to C and Cl, and to 2 O of the surface; its sort is unchecked against measurements", "r²SCAN": 80.05, "HSE06": 80.01, "PBEsol": 79.87}], "agreement": {"margin": 0.1, "all methods": {"on_each_member's_sign": {"agree": 2, "disagree": 0}, "on_each_pair's_order": {"agree": 1, "disagree": 0}}, "HSE06 against r²SCAN": {"on_each_member's_sign": {"agree": 2, "disagree": 0}, "on_each_pair's_order": {"agree": 1, "disagree": 0}, "mean_difference": -0.01, "mean_absolute_difference_as_percent_of_the_mean_size": 0.0, "mean_absolute_difference_in_changes_between_members_as_percent_of_their_mean_size": 9.1}, "PBEsol against r²SCAN": {"on_each_member's_sign": {"agree": 2, "disagree": 0}, "on_each_pair's_order": {"agree": 1, "disagree": 0}, "mean_difference": -0.165, "mean_absolute_difference_as_percent_of_the_mean_size": 0.2, "mean_absolute_difference_in_changes_between_members_as_percent_of_their_mean_size": 4.5}}}, {"quantity": "shift from free AlMe2Cl's Al bonded to 2 C and Cl, in eV", "methods_and_checks": ["Plane-wave PAW DFT in VASP 6.6.1, as the difference of total energies with and without a core hole, corrected on a surface for the hole's periodic images. Each functional takes the same structure, which r²SCAN+rVV10 in our DFT code relaxed, mostly from a learned potential's proposal. Each element's binding energies are tied to one measured line, so the functionals' agreement on their size shows little, and it's their changes between members that test them. The runs have a frozen core, and on our test molecules r²SCAN's 2p shifts of Al, Si, P and S were on average 6 to 7% larger than all-electron PySCF's, by up to 0.6 eV, and some metals' were off by as large a share or more. A small shift whose initial- and final-state parts nearly cancel can be off by a larger one. A member with unlike atoms of an element gives the sort that its note names. Unless the quantity names an element, that atom can be of another element from one member to the next, as the one that binds comes first. Outside metals each face has its own zero, its vacuum level, so a change of binding energy between faces includes that of their potentials, and spectra wouldn't show it as it stands. Members can differ in their site and coverage, and their own records have the known errors."], "members": [{"member": "bare Cu₂O(111)", "note": "2p3/2 of Al in CH3AlCl, bonded to C and Cl, and to 2 O of the surface; counted from free AlMe2Cl's Al bonded to 2 C and Cl; its sort is unchecked against measurements", "r²SCAN": -1.06, "HSE06": -1.02, "PBEsol": -1.13}, {"member": "bare β-Ga₂O₃(010)", "note": "2p3/2 of Al in CH3AlCl, bonded to C and Cl, and to 2 O of the surface; counted from free AlMe2Cl's Al bonded to 2 C and Cl; its sort is unchecked against measurements", "r²SCAN": -0.41, "HSE06": -0.42, "PBEsol": -0.5}], "agreement": {"margin": 0.1, "all methods": {"on_each_member's_sign": {"agree": 2, "disagree": 0}, "on_each_pair's_order": {"agree": 1, "disagree": 0}}, "HSE06 against r²SCAN": {"on_each_member's_sign": {"agree": 2, "disagree": 0}, "on_each_pair's_order": {"agree": 1, "disagree": 0}, "mean_difference": 0.015, "mean_absolute_difference_as_percent_of_the_mean_size": 3.4, "mean_absolute_difference_in_changes_between_members_as_percent_of_their_mean_size": 7.7}, "PBEsol against r²SCAN": {"on_each_member's_sign": {"agree": 2, "disagree": 0}, "on_each_pair's_order": {"agree": 1, "disagree": 0}, "mean_difference": -0.08, "mean_absolute_difference_as_percent_of_the_mean_size": 10.9, "mean_absolute_difference_in_changes_between_members_as_percent_of_their_mean_size": 3.1}}}, {"quantity": "Cl 2p3/2 binding energy from the clean face's vacuum level, in eV", "methods_and_checks": ["Plane-wave PAW DFT in VASP 6.6.1, as the difference of total energies with and without a core hole, corrected on a surface for the hole's periodic images. Each functional takes the same structure, which r²SCAN+rVV10 in our DFT code relaxed, mostly from a learned potential's proposal. Each element's binding energies are tied to one measured line, so the functionals' agreement on their size shows little, and it's their changes between members that test them. The runs have a frozen core, and on our test molecules r²SCAN's 2p shifts of Al, Si, P and S were on average 6 to 7% larger than all-electron PySCF's, by up to 0.6 eV, and some metals' were off by as large a share or more. A small shift whose initial- and final-state parts nearly cancel can be off by a larger one. A member with unlike atoms of an element gives the sort that its note names. Unless the quantity names an element, that atom can be of another element from one member to the next, as the one that binds comes first. Outside metals each face has its own zero, its vacuum level, so a change of binding energy between faces includes that of their potentials, and spectra wouldn't show it as it stands. Members can differ in their site and coverage, and their own records have the known errors."], "members": [{"member": "bare Cu₂O(111)", "note": "2p3/2 of Cl in CH3AlCl, bonded to Al, and to Cu of the surface; its sort is unchecked against measurements", "r²SCAN": 204.84, "HSE06": 204.92, "PBEsol": 204.83}, {"member": "bare β-Ga₂O₃(010)", "note": "2p3/2 of Cl in CH3AlCl, bonded to Al, and to Ga of the surface; its sort is unchecked against measurements", "r²SCAN": 205.88, "HSE06": 205.88, "PBEsol": 205.82}], "agreement": {"margin": 0.1, "all methods": {"on_each_member's_sign": {"agree": 2, "disagree": 0}, "on_each_pair's_order": {"agree": 1, "disagree": 0}}, "HSE06 against r²SCAN": {"on_each_member's_sign": {"agree": 2, "disagree": 0}, "on_each_pair's_order": {"agree": 1, "disagree": 0}, "mean_difference": 0.04, "mean_absolute_difference_as_percent_of_the_mean_size": 0.0, "mean_absolute_difference_in_changes_between_members_as_percent_of_their_mean_size": 7.7}, "PBEsol against r²SCAN": {"on_each_member's_sign": {"agree": 2, "disagree": 0}, "on_each_pair's_order": {"agree": 1, "disagree": 0}, "mean_difference": -0.035, "mean_absolute_difference_as_percent_of_the_mean_size": 0.0, "mean_absolute_difference_in_changes_between_members_as_percent_of_their_mean_size": 4.8}}}, {"quantity": "shift from free AlMe2Cl's Cl bonded to Al, in eV", "methods_and_checks": ["Plane-wave PAW DFT in VASP 6.6.1, as the difference of total energies with and without a core hole, corrected on a surface for the hole's periodic images. Each functional takes the same structure, which r²SCAN+rVV10 in our DFT code relaxed, mostly from a learned potential's proposal. Each element's binding energies are tied to one measured line, so the functionals' agreement on their size shows little, and it's their changes between members that test them. The runs have a frozen core, and on our test molecules r²SCAN's 2p shifts of Al, Si, P and S were on average 6 to 7% larger than all-electron PySCF's, by up to 0.6 eV, and some metals' were off by as large a share or more. A small shift whose initial- and final-state parts nearly cancel can be off by a larger one. A member with unlike atoms of an element gives the sort that its note names. Unless the quantity names an element, that atom can be of another element from one member to the next, as the one that binds comes first. Outside metals each face has its own zero, its vacuum level, so a change of binding energy between faces includes that of their potentials, and spectra wouldn't show it as it stands. Members can differ in their site and coverage, and their own records have the known errors."], "members": [{"member": "bare Cu₂O(111)", "note": "2p3/2 of Cl in CH3AlCl, bonded to Al, and to Cu of the surface; counted from free AlMe2Cl's Cl bonded to Al; its sort is unchecked against measurements", "r²SCAN": -0.51, "HSE06": -0.41, "PBEsol": -0.54}, {"member": "bare β-Ga₂O₃(010)", "note": "2p3/2 of Cl in CH3AlCl, bonded to Al, and to Ga of the surface; counted from free AlMe2Cl's Cl bonded to Al; its sort is unchecked against measurements", "r²SCAN": 0.53, "HSE06": 0.55, "PBEsol": 0.45}], "agreement": {"margin": 0.1, "all methods": {"on_each_member's_sign": {"agree": 2, "disagree": 0}, "on_each_pair's_order": {"agree": 1, "disagree": 0}}, "HSE06 against r²SCAN": {"on_each_member's_sign": {"agree": 2, "disagree": 0}, "on_each_pair's_order": {"agree": 1, "disagree": 0}, "mean_difference": 0.06, "mean_absolute_difference_as_percent_of_the_mean_size": 11.5, "mean_absolute_difference_in_changes_between_members_as_percent_of_their_mean_size": 7.7}, "PBEsol against r²SCAN": {"on_each_member's_sign": {"agree": 2, "disagree": 0}, "on_each_pair's_order": {"agree": 1, "disagree": 0}, "mean_difference": -0.055, "mean_absolute_difference_as_percent_of_the_mean_size": 10.6, "mean_absolute_difference_in_changes_between_members_as_percent_of_their_mean_size": 4.8}}}, {"quantity": "C 1s binding energy from the clean face's vacuum level, in eV", "methods_and_checks": ["Plane-wave PAW DFT in VASP 6.6.1, as the difference of total energies with and without a core hole, corrected on a surface for the hole's periodic images. Each functional takes the same structure, which r²SCAN+rVV10 in our DFT code relaxed, mostly from a learned potential's proposal. Each element's binding energies are tied to one measured line, so the functionals' agreement on their size shows little, and it's their changes between members that test them. The runs have a frozen core, and on our test molecules r²SCAN's 2p shifts of Al, Si, P and S were on average 6 to 7% larger than all-electron PySCF's, by up to 0.6 eV, and some metals' were off by as large a share or more. A small shift whose initial- and final-state parts nearly cancel can be off by a larger one. A member with unlike atoms of an element gives the sort that its note names. Unless the quantity names an element, that atom can be of another element from one member to the next, as the one that binds comes first. Outside metals each face has its own zero, its vacuum level, so a change of binding energy between faces includes that of their potentials, and spectra wouldn't show it as it stands. Members can differ in their site and coverage, and their own records have the known errors."], "members": [{"member": "bare Cu₂O(111)", "note": "1s of C in CH3, bonded to 3 H, and to O of the surface; its own record has a doubt; its sort is unchecked against measurements. Its energy was slow to settle, probably as electrons drifted into a level that the hole pulls down, so every functional's value may include some or all of that transfer.", "r²SCAN": 291.68, "HSE06": 291.79, "PBEsol": 291.6}, {"member": "bare β-Ga₂O₃(010)", "note": "1s of C in CH3, bonded to 3 H, and to Ga of the surface; its sort is unchecked against measurements", "r²SCAN": 289.12, "HSE06": 289.11, "PBEsol": 289.21}], "agreement": {"margin": 0.1, "all methods": {"on_each_member's_sign": {"agree": 2, "disagree": 0}, "on_each_pair's_order": {"agree": 1, "disagree": 0}}, "HSE06 against r²SCAN": {"on_each_member's_sign": {"agree": 2, "disagree": 0}, "on_each_pair's_order": {"agree": 1, "disagree": 0}, "mean_difference": 0.05, "mean_absolute_difference_as_percent_of_the_mean_size": 0.0, "mean_absolute_difference_in_changes_between_members_as_percent_of_their_mean_size": 4.7}, "PBEsol against r²SCAN": {"on_each_member's_sign": {"agree": 2, "disagree": 0}, "on_each_pair's_order": {"agree": 1, "disagree": 0}, "mean_difference": 0.005, "mean_absolute_difference_as_percent_of_the_mean_size": 0.0, "mean_absolute_difference_in_changes_between_members_as_percent_of_their_mean_size": 6.6}}}, {"quantity": "shift from free AlMe2Cl's C bonded to 3 H and Al, in eV", "methods_and_checks": ["Plane-wave PAW DFT in VASP 6.6.1, as the difference of total energies with and without a core hole, corrected on a surface for the hole's periodic images. Each functional takes the same structure, which r²SCAN+rVV10 in our DFT code relaxed, mostly from a learned potential's proposal. Each element's binding energies are tied to one measured line, so the functionals' agreement on their size shows little, and it's their changes between members that test them. The runs have a frozen core, and on our test molecules r²SCAN's 2p shifts of Al, Si, P and S were on average 6 to 7% larger than all-electron PySCF's, by up to 0.6 eV, and some metals' were off by as large a share or more. A small shift whose initial- and final-state parts nearly cancel can be off by a larger one. A member with unlike atoms of an element gives the sort that its note names. Unless the quantity names an element, that atom can be of another element from one member to the next, as the one that binds comes first. Outside metals each face has its own zero, its vacuum level, so a change of binding energy between faces includes that of their potentials, and spectra wouldn't show it as it stands. Members can differ in their site and coverage, and their own records have the known errors."], "members": [{"member": "bare Cu₂O(111)", "note": "1s of C in CH3, bonded to 3 H, and to O of the surface; counted from free AlMe2Cl's C bonded to 3 H and Al; its own record has a doubt; its sort is unchecked against measurements. Its energy was slow to settle, probably as electrons drifted into a level that the hole pulls down, so every functional's value may include some or all of that transfer.", "r²SCAN": 1.78, "HSE06": 1.84, "PBEsol": 1.6}, {"member": "bare β-Ga₂O₃(010)", "note": "1s of C in CH3, bonded to 3 H, and to Ga of the surface; counted from free AlMe2Cl's C bonded to 3 H and Al; its sort is unchecked against measurements", "r²SCAN": -0.79, "HSE06": -0.83, "PBEsol": -0.79}], "agreement": {"margin": 0.1, "all methods": {"on_each_member's_sign": {"agree": 2, "disagree": 0}, "on_each_pair's_order": {"agree": 1, "disagree": 0}}, "HSE06 against r²SCAN": {"on_each_member's_sign": {"agree": 2, "disagree": 0}, "on_each_pair's_order": {"agree": 1, "disagree": 0}, "mean_difference": 0.01, "mean_absolute_difference_as_percent_of_the_mean_size": 3.9, "mean_absolute_difference_in_changes_between_members_as_percent_of_their_mean_size": 3.9}, "PBEsol against r²SCAN": {"on_each_member's_sign": {"agree": 2, "disagree": 0}, "on_each_pair's_order": {"agree": 1, "disagree": 0}, "mean_difference": -0.09, "mean_absolute_difference_as_percent_of_the_mean_size": 7.0, "mean_absolute_difference_in_changes_between_members_as_percent_of_their_mean_size": 7.0}}}, {"quantity": "shift from the substrate's own line, of a surface atom that the species has changed, in eV", "methods_and_checks": ["Plane-wave PAW DFT in VASP 6.6.1, as the difference of total energies with and without a core hole, corrected on a surface for the hole's periodic images. Each functional takes the same structure, which r²SCAN+rVV10 in our DFT code relaxed, mostly from a learned potential's proposal. Each element's binding energies are tied to one measured line, so the functionals' agreement on their size shows little, and it's their changes between members that test them. The runs have a frozen core, and on our test molecules r²SCAN's 2p shifts of Al, Si, P and S were on average 6 to 7% larger than all-electron PySCF's, by up to 0.6 eV, and some metals' were off by as large a share or more. A small shift whose initial- and final-state parts nearly cancel can be off by a larger one. A member with unlike atoms of an element gives the sort that its note names. Unless the quantity names an element, that atom can be of another element from one member to the next, as the one that binds comes first. Outside metals each face has its own zero, its vacuum level, so a change of binding energy between faces includes that of their potentials, and spectra wouldn't show it as it stands. Members can differ in their site and coverage, and their own records have the known errors."], "members": [{"member": "bare Cu₂O(111)", "note": "1s of surface O bonded to Cu, and to C and Al of the species; its sort is unchecked against measurements", "r²SCAN": 1.78, "HSE06": 1.88, "PBEsol": 1.61}, {"member": "bare β-Ga₂O₃(010)", "note": "2p3/2 of surface Ga bonded to 3 O, and to C of the species; its sort is unchecked against measurements", "r²SCAN": -0.26, "HSE06": -0.32, "PBEsol": -0.19}], "agreement": {"margin": 0.1, "all methods": {"on_each_member's_sign": {"agree": 2, "disagree": 0}, "on_each_pair's_order": {"agree": 1, "disagree": 0}}, "HSE06 against r²SCAN": {"on_each_member's_sign": {"agree": 2, "disagree": 0}, "on_each_pair's_order": {"agree": 1, "disagree": 0}, "mean_difference": 0.02, "mean_absolute_difference_as_percent_of_the_mean_size": 7.8, "mean_absolute_difference_in_changes_between_members_as_percent_of_their_mean_size": 7.8}, "PBEsol against r²SCAN": {"on_each_member's_sign": {"agree": 2, "disagree": 0}, "on_each_pair's_order": {"agree": 1, "disagree": 0}, "mean_difference": -0.05, "mean_absolute_difference_as_percent_of_the_mean_size": 11.8, "mean_absolute_difference_in_changes_between_members_as_percent_of_their_mean_size": 11.8}}}]}